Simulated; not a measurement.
{"formula": "Gd0.375Sc0.625AlO3", "space_group": "Pnma", "property": "random alloy", "of": {"alloy": "Gd1-xScxAlO3", "x": 0.625}, "method": {"name": "r²SCAN on a special quasirandom cell of 80 atoms, at 0 K and without the entropy of mixing; the gap is HSE06's without spin–orbit coupling, from that cell's highest filled level to its lowest empty one", "program": "The DFT code, and icet 4.0 for the arrangement"}, "notes": ["The gap is that of one small arrangement, whose outermost levels may lie on a few atoms, so it can differ in a larger cell.", "r²SCAN can choose the wrong magnetic order for an end member, or give one to a crystal that really has none.", "Our list of phases has no other structure of this formula, so none was compared."], "structure": {"cell": {"a": 5.275, "b": 7.312, "c": 5.055}, "sites": [[{"Gd": 0.375, "Sc": 0.625}, "4c", 0.061, 0.25, 0.4821], ["Al", "4a", 0, 0, 0], ["O", "4c", 0.4663, 0.25, 0.6044], ["O", "8d", 0.2011, 0.5545, 0.6996]], "relaxed_in": "r²SCAN", "starting_structure": "one between the relaxed GdAlO3 and ScAlO3, both begun in the structure of GdAlO3, which is a measured one from the Crystallography Open Database"}, "values": {"band_gap_eV": 6.47, "mixing_energy_meV_per_atom": 29.2, "interaction_parameter_eV_per_shared_site": 0.623, "formation_energy_eV_per_atom": -3.543, "net_spin_moment_μB_per_atom": 0.0, "mean_sizes_of_spin_moments_in_atomic_spheres_μB": {"Gd": 6.83}, "density_g_per_cm3": 5.52, "volume_Å3_per_atom": 9.75, "volume_above_vegards_law_percent": 0.7}, "ground_state": {"method": "r²SCAN", "program": "dft", "energy_above_hull_meV_per_atom": 45}, "notes_on_the_results": {"notes": ["Among measured and predicted phases the hull is of Gd3Sc2Al3O12 (Ia-3d), Al2O3 (R-3c) and Sc3AlO6 (R-3), and lies 16 meV per atom below the end members in this structure, from which the mixing energy is taken.", "The cell's spins were started in the antiferromagnetic order that was found for GdAlO3. No other start was tried, so a lower state may exist, and a real alloy's spins may be disordered. The mixing energy is taken from each end member's own lowest state, which for ScAlO3 has no moments.", "The search for the arrangement kept half of the Sc atoms on the sites of each direction of spin, as a random alloy has them on average. The cell is partly ordered, since its pairs' correlations miss a random alloy's by up to 0.56, so its mixing energy may differ from a random alloy's.", "The structure is the supercell's average, in GdAlO3's symmetry, and the atoms lie up to 0.19 Å from its sites. A learned potential took the relaxation's first steps, and DFT finished it.", "The formation energy is relative to ferromagnetic hcp Gd, hcp Sc (ferromagnetic in r²SCAN, unlike the real metal; the moments lower it by about 40 meV per atom), fcc Al and O₂ molecules."], "on_the_method": {"known_error": "In our tests on 19 crystals other than halides to which it gave over 6 eV, HSE06 missed the measured gap, mostly an edge of absorption, by 0.65 eV on average, and was usually too narrow."}}, "run_times": {"this_property": ["r²SCAN single point, 14 runs (20 atoms): from 13 s (54 k-points, spin-polarised, light settings) to 69 s (200 k-points, spin-polarised) on 4 vCPUs, summing to 4.8 min.", "r²SCAN single point, 10 runs (spin-polarised): from 7 s (40 atoms, 3×3×3 k-mesh, light settings) to 3.4 min (80 atoms, 48 k-points) on 16 vCPUs, summing to 5.0 min.", "r²SCAN relaxation, 3 runs: from 8 s (20 atoms, 54 k-points, spin-polarised, 6 steps) to 3.4 min (80 atoms, 3×3×3 k-mesh, spin-polarised, 5 steps) on 16 vCPUs, summing to 3.6 min.", "r²SCAN relaxation (20 atoms, 36 k-points, 5 steps): 14 s on 4 vCPUs (AMD EPYC).", "r²SCAN single point with band energies, 4 runs: from 8 s (20 atoms, 72 k-points, bands at 91 k-points) to 18 min (80 atoms, 48 k-points, bands at 36 k-points, spin-polarised) on 16 vCPUs, summing to 26 min.", "r²SCAN single point with band energies, 3 runs (20 atoms): from 13 s (72 k-points, bands at 30 k-points) to 2.5 min (200 k-points, bands at 18 k-points, spin-polarised) on 4 vCPUs, summing to 4.4 min.", "The learned potential PET-MAD, first guess at the structure, which DFT may not use (20 atoms): 11 s on 4 vCPUs (Intel Xeon).", "The learned potential PET-OMat, relaxations of the shaken end members, with the choice of their supercell (80 atoms): 26 s on 4 vCPUs (Intel Xeon).", "icet and the learned potential PET-OMat, search for a special quasirandom structure, and its relaxation to start DFT from, 2 runs (80 atoms): 30 to 42 s each on 4 vCPUs.", "HSE06 single point with band energies (80 atoms, 8 k-points, bands at 1 k-point, spin-polarised): 8.3 min on 32 vCPUs (Intel Xeon).", "Together these used 14 vCPU-hours.", "Its runs, timed or not, include those on its pure end members."]}}